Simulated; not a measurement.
{"formula": "YRh3Zn2", "space_group": "P6/mmm", "property": "electric field gradients and quadrupole couplings", "method": {"name": "r²SCAN", "program": "dft", "known_error": "In our tests on 74 crystals, 83 quadrupole couplings of various elements lay typically 10% from the measured ones, and within 25% four times in five, though small ones can be far off."}, "notes": ["The gradients are for atoms at rest. Vzz is the tensor's principal value of largest size. A coupling is the size of eQVzz/h, for the isotope's tabulated quadrupole moment Q (Stone, IAEA, INDC(NDS)-0833, 2021)."], "caution": "Some of these results are doubtful; see the notes after them.", "structure": {"cell": {"a": 5.392, "c": 3.944}, "sites": [["Y", "1a", 0, 0, 0], ["Rh", "3g", 0.5, 0, 0.5], ["Zn", "2c", "1/3", "2/3", 0]], "relaxed_in": "r²SCAN", "starting_structure": "a calculated one from the Alexandria database"}, "values": {"sites": {"Y": {"Vzz_1e21_V_per_m2": 1.26, "asymmetry": 0.0}, "Rh": {"Vzz_1e21_V_per_m2": 7.73, "asymmetry": 0.89}, "Zn": {"Vzz_1e21_V_per_m2": -7.16, "asymmetry": 0.0, "Vzz_axis": "along c", "isotope": "67Zn", "quadrupole_coupling_size_MHz": 21.1, "highest_NQR_line_MHz": 6.33}}}, "ground_state": {"method": "r²SCAN", "program": "dft", "energy_above_hull_meV_per_atom": 74, "magnetic_order": "none"}, "notes_on_the_results": {"notes": ["At Y and Rh, a coarser mesh of k-points may change the gradient by up to a quarter, or by 0.04 × 10²¹ V/m² where it is small.", "Where the asymmetry is near 1, Vzz's sign and axis say little."]}, "run_times": {"this_property": ["r²SCAN single point with electric field gradients, 2 runs (6 atoms): 20 s (2,304 k-points) and 30 s (4,725 k-points) on 4 vCPUs (AMD EPYC)."]}}